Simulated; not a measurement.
{"formula": "KFe2S3", "space_group": "Cmcm", "property": "phonon spectrum", "method": {"name": "harmonic phonons by finite displacements in r²SCAN", "program": "The DFT code for the forces and phonopy 4.13 for the interpolation, with our own scripts for the force constants and sums", "known_error": "In our tests of r²SCAN on magnetic insulators, mostly with a U, the highest optical frequency at Γ, without any longitudinal shift, was typically 1% from the measured one and at worst 35% (17 crystals), and the entropy, which lacks the spins' part, up to 22% too low (4)."}, "notes": ["The force constants are from frozen waves at 8 distinct wavevectors, on a superlattice that is at least 10 Å across.", "Its magnetic state has less symmetry than its space group, as has any distortion that comes with it, which can split modes, and where it makes two kinds of one named point, the softer is listed.", "The LO–TO splitting is from Born charges and ε∞ found by perturbation theory with PBEsol+U, on the crystal as relaxed in PBEsol+U, with a U of 3.5 eV on Fe, so the longitudinal modes and the highest frequency are less sure than the rest.", "The optical frequencies at Γ are without the shift of the longitudinal modes.", "The sums over the modes are given whether or not the crystal survives to each temperature, and leave out anharmonicity, thermal expansion and the spins' part.", "An instability between the calculated wavevectors could be missed, as could a weak one to a uniform strain.", "The Debye temperature is that of a Debye spectrum with the same mean frequency, and can lie far from the usual one, which rests on the sound waves.", "The dispersion's lines are in the reciprocal axes of the conventional cell, and run from Γ up to the wave that doubles the primitive cell. A point with * is interpolated, which is least sure for the lowest branches, and can make a real mode imaginary. At ζ = 0 the longitudinal modes have their shift for that direction. The moments make some equivalent directions unlike. Each line is only one of those, and its indices don't say which.", "Wavevectors q are in the reciprocal axes of the conventional cell. After ≡ comes the shortest equivalent one.", "The remaining notes are on the crystal's structure and ground state.", "r²SCAN can choose the wrong magnetic order, or give one to a crystal that really has none."], "caution": "The crystal's structure or ground state is in some doubt; see the notes after the results.", "structure": {"cell": {"a": 9.016, "b": 11.21, "c": 5.464}, "sites": [["K", "4c", 0, 0.1709, 0.25], ["Fe", "8e", 0.352, 0, 0], ["S", "4c", 0, 0.6157, 0.25], ["S", "8g", 0.2199, 0.8877, 0.25]], "relaxed_in": "r²SCAN", "starting_structure": "a measured one from the Crystallography Open Database"}, "values": {"has_imaginary_modes": false, "highest_frequency_cm-1": 418, "optical_frequencies_at_gamma_cm-1": [31, 68, 73, 75, 75, 80, 85, 95, 98, 110, 125, 134, 135, 151, 151, 155, 204, 218, 219, 293, 295, 305, 306, 311, 324, 326, 327, 331, 349, 368, 393, 406, 410], "highest_longitudinal_frequency_at_gamma_cm-1": 415, "frequencies_at_zone_boundary_cm-1": {"q = (1, 0, 0) ≡ (0, 1, 0)": [27, 30, 40, 51, 70, 74, 75, 75, 88, 92, 92, 101, 111, 129, 138, 141, 151, 151, 162, 203, 214, 215, 291, 291, 305, 306, 307, 324, 326, 327, 330, 348, 377, 396, 403, 415], "q = (1/2, 1/2, 0)": [29, 30, 44, 56, 64, 65, 71, 75, 80, 92, 94, 98, 110, 122, 141, 141, 150, 151, 159, 204, 216, 217, 293, 293, 305, 307, 308, 324, 327, 328, 330, 348, 380, 393, 402, 418], "q = (1/2, 1/2, 1/2)": [51, 51, 68, 68, 73, 73, 78, 78, 88, 88, 93, 93, 105, 105, 150, 150, 152, 152, 164, 164, 212, 212, 298, 298, 306, 306, 322, 322, 324, 324, 349, 349, 389, 389, 396, 396], "q = (1, 0, 1/2)": [54, 54, 68, 68, 69, 69, 82, 82, 83, 83, 98, 98, 115, 115, 146, 146, 151, 151, 167, 167, 212, 212, 296, 296, 304, 304, 322, 322, 324, 324, 348, 348, 388, 388, 397, 397], "q = (0, 0, 1/2)": [55, 55, 67, 67, 71, 71, 79, 79, 79, 79, 87, 87, 109, 109, 148, 148, 153, 153, 163, 163, 213, 213, 301, 301, 306, 306, 322, 322, 324, 324, 350, 350, 388, 388, 396, 396]}, "dispersion_cm-1": {"(ζ, 0, 0)": {"ζ = 0": [0, 0, 0, 31, 68, 73, 75, 75, 80, 95, 98, 104, 110, 125, 134, 135, 151, 151, 155, 204, 218, 219, 293, 302, 305, 306, 311, 324, 326, 327, 331, 349, 384, 393, 406, 410], "ζ = 1/2*": [28, 30, 44, 51, 64, 65, 75, 76, 78, 91, 95, 98, 110, 123, 141, 141, 151, 151, 159, 203, 215, 217, 292, 295, 306, 307, 308, 324, 327, 327, 330, 349, 382, 394, 400, 417], "ζ = 1": [27, 30, 40, 51, 70, 74, 75, 75, 88, 92, 92, 101, 111, 129, 138, 141, 151, 151, 162, 203, 214, 215, 291, 291, 305, 306, 307, 324, 326, 327, 330, 348, 377, 396, 403, 415]}, "(0, ζ, 0)": {"ζ = 0": [0, 0, 0, 31, 73, 75, 75, 80, 85, 94, 95, 99, 110, 125, 134, 135, 151, 151, 155, 204, 218, 219, 293, 295, 305, 306, 311, 324, 326, 327, 331, 350, 368, 393, 410, 415], "ζ = 1/2*": [19, 26, 33, 39, 69, 73, 74, 75, 91, 94, 95, 100, 110, 127, 136, 137, 151, 151, 158, 204, 216, 217, 292, 292, 306, 307, 308, 324, 326, 327, 330, 349, 372, 395, 407, 415], "ζ = 1": [27, 30, 40, 51, 70, 74, 75, 75, 88, 92, 92, 101, 111, 129, 138, 141, 151, 151, 162, 203, 214, 215, 291, 291, 305, 306, 307, 324, 326, 327, 330, 348, 377, 396, 403, 415]}, "(0, 0, ζ)": {"ζ = 0": [0, 0, 0, 31, 68, 73, 75, 80, 84, 85, 95, 98, 110, 125, 134, 135, 151, 151, 155, 204, 218, 219, 293, 295, 305, 307, 311, 324, 327, 331, 349, 362, 368, 393, 406, 410], "ζ = 1/4*": [24, 32, 52, 67, 68, 72, 76, 79, 79, 88, 95, 100, 101, 113, 121, 135, 156, 157, 160, 202, 209, 214, 294, 297, 308, 310, 313, 322, 325, 331, 348, 358, 373, 393, 403, 404], "ζ = 1/2": [55, 55, 67, 67, 71, 71, 79, 79, 79, 79, 87, 87, 109, 109, 148, 148, 153, 153, 163, 163, 213, 213, 301, 301, 306, 306, 322, 322, 324, 324, 350, 350, 388, 388, 396, 396]}}, "density_of_states": {"bin_width_cm-1": 25, "percent_of_modes": [1, 5, 11, 15, 8, 5, 9, 1, 7, 0, 0, 5, 12, 10, 1, 7, 3]}, "mean_frequency_cm-1": 200, "mean_frequency_by_element_cm-1": {"K": 75, "Fe": 212, "S": 233}, "debye_temperature_of_the_mean_frequency_K": 384, "widest_gap_cm-1": 72, "branch_groups": [{"branches": 22, "range_cm-1": [0, 219], "kinetic_energy_percent": {"S": 38, "Fe": 35, "K": 27}}, {"branches": 10, "range_cm-1": [291, 362], "kinetic_energy_percent": {"S": 71, "Fe": 29}}, {"branches": 4, "range_cm-1": [368, 418], "kinetic_energy_percent": {"S": 64, "Fe": 36}}], "zero_point_energy_meV_per_atom": 37.2, "vibrational_free_energy_meV_per_atom": {"50 K": 36, "100 K": 32, "200 K": 13, "298 K": -16, "600 K": -148, "1000 K": -380}, "vibrational_entropy_J_per_K_mol_atoms": {"50 K": 4.7, "100 K": 12.2, "200 K": 24.2, "298 K": 32.8, "600 K": 49.3, "1000 K": 61.9}, "isochoric_heat_capacity_J_per_K_mol_atoms": {"50 K": 7.7, "100 K": 14.0, "200 K": 20.4, "298 K": 22.6, "600 K": 24.3, "1000 K": 24.7}, "isochoric_specific_heat_at_298_K_J_per_g_K": 0.549, "mean_on_site_force_constant_N_per_m": {"K": 14, "Fe": 192, "S": 129}, "rms_displacement_along_one_axis_at_298_K_Å": {"K": 0.199, "Fe": 0.124, "S": 0.147}, "rms_displacement_along_one_axis_at_0_K_Å": {"K": 0.078, "Fe": 0.048, "S": 0.06}, "rms_displacement_by_axis_at_298_K_Å": {"K": {"a": 0.186, "b": 0.217, "c": 0.192}, "Fe": {"a": 0.119, "b": 0.149, "c": 0.1}, "S": {"a": 0.145, "b": 0.17, "c": 0.122}}}, "ground_state": {"method": "r²SCAN", "program": "dft", "energy_above_hull_meV_per_atom": 0, "magnetic_order": "antiferromagnetic"}, "notes_on_the_results": {"notes": ["The zone's boundary is listed only where a wave doubles the cell. The softest mode there has 50% of its kinetic energy on Fe and 41% on S, and moves the atoms mostly along c.", "The forces are those of its calculated antiferromagnetic order at 0 K.", "The remaining notes are on the crystal's structure and ground state.", "Without a U, the gap in r²SCAN of a compound with moments on an open d shell can be several times too narrow."]}, "run_times": {"this_property": ["r²SCAN single point, 92 runs (spin-polarised): from 22 s (24 atoms, 64 k-points) to 75 s (48 atoms, 32 k-points) on 16 vCPUs (AMD EPYC), summing to 71 min.", "PBEsol+U single point (24 atoms, 24 k-points, spin-polarised): 31 s on 4 vCPUs (AMD EPYC).", "PBEsol+U single point (24 atoms, 80 k-points, spin-polarised): 14 s on 16 vCPUs (AMD EPYC).", "PBEsol+U relaxation (24 atoms, 24 k-points, spin-polarised, 6 steps): 15 s on 16 vCPUs (AMD EPYC).", "PBEsol+U single point with band energies, 3 runs (24 atoms, 80 k-points, spin-polarised): from 16 s (bands at 8 k-points) to 42 s (bands at 56 k-points) on 16 vCPUs (AMD EPYC), summing to 78 s.", "PBEsol+U DFPT permittivity and Born charges with their ground state (24 atoms, 48 k-points, further k-points of its own for the field's response, spin-polarised): 2.0 min on 16 vCPUs (AMD EPYC).", "phonopy, phonon spectrum and thermal properties from given force constants (12 atoms): 3 s on 4 vCPUs (AMD EPYC).", "phonopy, phonon density of states from given force constants (12 atoms): 3 s on 4 vCPUs (AMD EPYC).", "phonopy, phonon dispersion from given force constants (12 atoms): 2 s on 4 vCPUs (AMD EPYC).", "Together these used 20 vCPU-hours."]}}